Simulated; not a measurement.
{"formula": "LaMn2Si", "space_group": "R3m", "property": "orbital make-up of the electronic states", "method": {"name": "r²SCAN, with Löwdin's projections of the states", "program": "our DFT code", "known_error": "In our tests on 61 crystals, our DFT code and VASP agreed within 0.05 eV on a centre and 1 point on a share nine times in ten, but another choice of orbitals often changes a share by 10 to 60% of itself, and typically moves a centre by 0.1 eV, or by 0.3 for an early metal's d and 0.7 for a metal's p."}, "notes": ["Our DFT code projects the states on free atoms' orbitals, made orthogonal by Löwdin's method, and our own script averages over energy, so counts and shares are approximate.", "A shell's centre is the mean energy of the middle 80% of its filled states, over all its element's atoms, and its marks are the means around their 10% and 90% points. Its count includes its share of the bonds, so a formally empty shell has one too.", "Energies are from the Fermi level, and states are counted down to −12 eV, or −17 for La 5d and Si 3p. A shell may have gaps between its marks, so its centre is a mean and needn't be a level. Weight in a distant band can pull a mark far out, and the centre too.", "Densities of states are of both spins, and are converged to about 5%, except beside narrow peaks and in dips. Those at the Fermi level are averaged over about 0.1 eV, so beside a steep edge they take in its tail.", "The rest of the states lies in shells that aren't named, such as most elements' outer s, or in no orbital, as between the atoms. Most metals' empty p shells aren't projected on, so their neighbours' counts and shares take in part of that weight.", "The d shell of La is wide enough to take in part of the neighbours' states, so its weight in the filled states and at the Fermi level can be too high.", "The f shell of La is empty in the free atom, so its count is mixed in from other states, and its weight in the filled states and at the Fermi level depends much on the projection.", "The remaining notes are on the crystal's structure and ground state.", "r²SCAN can give a metal moments that are too large, or that the real one lacks, and can choose the wrong order.", "r²SCAN's large moments on Mn made several metals' volumes over 5% too large in our tests."], "structure": {"cell": {"a": 4.187, "c": 16.424}, "sites": [["La", "3a", 0, 0, 0], ["Mn", "3a", 0, 0, 0.1975], ["Mn", "3a", 0, 0, 0.5046], ["Si", "3a", 0, 0, 0.7932]], "relaxed_in": "r²SCAN", "starting_structure": "a calculated one from the Alexandria database"}, "values": {"filled_shells": {"La 5d": {"electrons_per_atom": 2.3, "centre_eV": -2.05, "lower_mark_eV": -5.9, "upper_mark_eV": -0.5}, "La 4f": {"electrons_per_atom": 0.1, "centre_eV": -1.76, "lower_mark_eV": -4.5, "upper_mark_eV": -0.4}, "Mn 3d": {"electrons_per_atom": 5.6, "centre_eV": -3.62, "lower_mark_eV": -4.7, "upper_mark_eV": -1.6}, "Si 3p": {"electrons_per_atom": 3.3, "centre_eV": -3.06, "lower_mark_eV": -5.3, "upper_mark_eV": -1.2}}, "states_at_the_fermi_level_per_eV_per_atom": null, "mean_states_per_eV_per_atom_in_ranges_from_the_fermi_level": {"−1.5 to 0 eV": 0.52, "−0.3 to 0 eV": 0.13, "0 to 0.3 eV": 1.2, "0 to 1.5 eV": 1.42}, "shares_at_the_fermi_level_percent": {"Mn 3d": 61, "La 5d": 19, "La 4f": 4, "Si 3p": 4, "the rest": 12}, "states_at_the_fermi_level_per_eV_per_atom_of_its_element": null}, "ground_state": {"method": "r²SCAN", "program": "our DFT code", "energy_above_hull_meV_per_atom": 63, "magnetic_order": "antiferromagnetic"}, "notes_on_the_results": {"notes": ["No value is given for the states at the Fermi level, since the states vary too steeply with energy there for an average to describe them.", "Within 1.5 eV of the Fermi level the density of states, per eV and atom and averaged over about 0.1 eV, is highest (1.88) at +1.45 eV. Within 1.5 eV of the Fermi level it is lowest (0.097) at −0.20 eV."]}, "run_times": {"this_property": ["Our DFT code, r²SCAN single point with density of states (8 atoms, 10×10×10 k-mesh, 18×18×18 k-mesh for the density of states, spin-polarised): 61 s on 16 vCPUs (AMD EPYC)."]}}